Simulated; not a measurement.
{"formula": "La3AgGa", "space_group": "Cmcm", "property": "magnetic moments under pressure", "method": {"name": "r²SCAN, from cells of slightly less and more volume with the shape and atoms relaxed, at 0 K", "program": "dft", "known_error": "In our tests of r²SCAN on three strongly magnetic metals, the net moment's fall with pressure was within 12% of the measured one in two of them, but three times too small in YFe₂, and in 29 crystals whose d ln m/d ln V was 1 or more, another meta-GGA found no magnetic order in half, and typically differed by a factor of two in the rest."}, "notes": ["The remaining notes are on the crystal's structure and ground state.", "r²SCAN can give a metal moments that are too large, or that the real one lacks, and can choose the wrong order."], "caution": "The crystal's structure or ground state is in some doubt; see the notes after the results.", "structure": {"cell": {"a": 5.444, "b": 20.122, "c": 5.424}, "sites": [["La", "4c", 0, 0.0651, 0.25], ["La", "4c", 0, 0.2494, 0.25], ["La", "4c", 0, 0.4321, 0.25], ["Ag", "4c", 0, 0.6529, 0.25], ["Ga", "4c", 0, 0.845, 0.25]], "relaxed_in": "r²SCAN", "starting_structure": "a calculated one from the Alexandria database"}, "values": {"log_moment_slope_with_log_volume": 1.66, "hydrostatic_bulk_modulus_GPa": 38.1}, "ground_state": {"method": "r²SCAN", "program": "dft", "energy_above_hull_meV_per_atom": 45, "magnetic_order": "ferromagnetic", "kind_of_order_is_decided_in_this_method": false}, "notes_on_the_results": {"notes": ["With 2% less and more volume (steps of 0.02 in ln V), and the shape and atoms relaxed, in the same magnetic order, the pressure changes by +0.78 and −0.75 GPa, which is a bulk modulus of 38.1 GPa. Each 1% of volume changes a by 0.22%, b by 0.58% and c by 0.21%.", "The integral of the spin density's size, which is 0.36 μB per atom, changes by −3.75% when squeezed and by +2.88% when stretched, so d ln m/d ln V is 1.66. The net moment changes by −0.076 and +0.063 μB per formula unit.", "The remaining notes are on the crystal's structure and ground state.", "The magnetic order is undecided, since the lowest states are too close to rank with confidence."]}, "run_times": {"this_property": ["r²SCAN relaxation in a fixed cell, 6 runs (10 atoms, 320 k-points, spin-polarised): from 35 s (2 steps) to 1.9 min (4 steps) on 16 vCPUs, summing to 6.1 min."]}}